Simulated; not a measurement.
{"formula": "Co2NiSi2", "space_group": "Pmma", "property": "Bader charges", "method": {"name": "r²SCAN, with Bader's analysis of the density", "program": "our DFT code", "known_error": "In our tests on over 100 crystals, our DFT code's and VASP's mean charges of an element differed by 0.01 e in the median, and by about 0.3 e at most, in perchlorates, where our DFT code's match a calculation with all the electrons."}, "notes": ["Sites are numbered by element in the order of the structure's list, and are given only where an element's atoms differ by 0.05 e or more.", "A Bader charge is not an oxidation state: in a salt it's usually smaller, and in an alloy it also counts how the atoms share the space.", "Our own script averages the atoms' charges, and gives any maximum of the density on a bond between two like atoms of a non-metal or metalloid to those atoms.", "Electrons between the atoms, as in an electride, count as an atom's unless the density has a maximum there.", "The remaining notes are on the crystal's structure and ground state.", "r²SCAN puts the magnetic metals Cr, Fe and Co too low in energy beside many of their compounds, so one that has been made can seem unstable, most of all where that element is among its competing phases."], "caution": "The crystal's structure or ground state is in some doubt; see the notes after the results.", "values": {"mean_charges_e": {"Co": -0.42, "Ni": -0.14, "Si": 0.5}, "charges_of_unlike_sites_e": {"Si1": 0.45, "Si2": 0.54}, "mean_basin_volumes_Å3": {"Co": 11.0, "Ni": 11.0, "Si": 11.8}}, "structure": {"cell": {"a": 4.808, "b": 3.676, "c": 6.396}, "sites": [["Co", "2a", 0, 0, 0], ["Co", "2e", 0.25, 0, 0.3353], ["Ni", "2d", 0, 0.5, 0.5], ["Si", "2e", 0.25, 0, 0.6899], ["Si", "2f", 0.25, 0.5, 0.1282]], "relaxed_in": "r²SCAN", "starting_structure": "a calculated one from the Open Quantum Materials Database"}, "ground_state": {"method": "r²SCAN", "program": "our DFT code", "energy_above_hull_meV_per_atom": 89, "magnetic_order": "ferromagnetic"}, "notes_on_the_results": {"notes": ["The remaining notes are on the crystal's structure and ground state.", "DFT often gives a metal weak moments that the real one lacks, so this one's may not be real."]}, "run_times": {"this_property": ["Our DFT code, r²SCAN single point with Bader charges (10 atoms, 768 k-points, spin-polarised): 45 s on 16 vCPUs (AMD EPYC)."]}}